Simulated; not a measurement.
{"formula": "Ca2CuO2Cl2", "space_group": "I4/mmm", "property": "Bader charges", "method": {"name": "r²SCAN+U (U = 3 eV on Cu), with Bader's analysis of the density", "program": "our DFT code", "known_error": "In our tests on over 100 crystals, our DFT code's and VASP's mean charges of an element differed by 0.01 e in the median, and by about 0.3 e at most, in perchlorates, where our DFT code's match a calculation with all the electrons."}, "notes": ["A Bader charge is not an oxidation state: in a salt it's usually smaller, and in an alloy it also counts how the atoms share the space.", "Our own script averages the atoms' charges, and gives any maximum of the density on a bond between two like atoms of a non-metal or metalloid to those atoms.", "The remaining notes are on the crystal's structure and ground state.", "In our tests on ten oxides and oxychlorides of divalent Cu, the gap in r²SCAN with a U missed measured ones by 0.4 eV on average, and was from 1.0 too narrow to 0.4 too wide.", "r²SCAN+U can choose the wrong magnetic order, or give one to a crystal that really has none."], "values": {"mean_charges_e": {"Ca": 1.6, "Cu": 1.11, "O": -1.34, "Cl": -0.82}, "mean_basin_volumes_Å3": {"Ca": 12.4, "Cu": 9.0, "O": 12.2, "Cl": 27.3}}, "structure": {"cell": {"a": 3.856, "c": 15.171}, "sites": [["Ca", "4e", 0, 0, 0.3974], ["Cu", "2a", 0, 0, 0], ["O", "4c", 0, 0.5, 0], ["Cl", "4e", 0, 0, 0.1809]], "relaxed_in": "r²SCAN+U (U = 3 eV on Cu)", "starting_structure": "a measured one from the Crystallography Open Database"}, "ground_state": {"method": "r²SCAN+U", "program": "our DFT code", "energy_above_hull_meV_per_atom": 0, "magnetic_order": "antiferromagnetic"}, "run_times": {"this_property": ["Our DFT code, r²SCAN+U single point with Bader charges (14 atoms, 200 k-points, spin-polarised): 15 s on 16 vCPUs (AMD EPYC)."]}}